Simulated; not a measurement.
{"formula": "C14H22Cu3O16S2", "space_group": "P-1", "property": "altermagnetism and spin splitting", "method": {"name": "r²SCAN+rVV10", "program": "dft", "known_error": "Its classing of a given order agreed with a second analysis for all 137 antiferromagnets in our tests, so it is as sure as the calculated order and structure."}, "notes": ["The remaining notes are on the crystal's structure and ground state.", "r²SCAN binds monovalent Cu in oxides too weakly against divalent Cu and the metal, by about 0.1 eV for each Cu atom in our test against measurement. So it makes Cu₂O unstable against CuO and Cu, though the real one is stable.", "Without a U, the gap in r²SCAN+rVV10 of a compound with moments on an open d shell can be several times too narrow.", "r²SCAN+rVV10 can choose the wrong magnetic order, or give one to a crystal that really has none."], "values": {"is_altermagnet": false, "largest_spin_moment_within_a_sphere_μB": 0.7}, "structure": {"cell": {"a": 5.564, "b": 8.831, "c": 11.971, "alpha": 86.23, "beta": 75.62, "gamma": 78.02}, "sites": [["Cu", "1a", 0, 0, 0], ["Cu", "2i", 0.4456, 0.0932, 0.1069], ["H", "2i", 0.0353, 0.9978, 0.3677], ["H", "2i", 0.0476, 0.3172, 0.1681], ["H", "2i", 0.0915, 0.2335, 0.5021], ["H", "2i", 0.1119, 0.2777, 0.7026], ["H", "2i", 0.1497, 0.8131, 0.6287], ["H", "2i", 0.2473, 0.6902, 0.9556], ["H", "2i", 0.299, 0.9664, 0.5647], ["H", "2i", 0.2839, 0.7037, 0.0804], ["H", "2i", 0.2895, 0.182, 0.9271], ["H", "2i", 0.2918, 0.384, 0.1617], ["H", "2i", 0.3292, 0.3623, 0.3396], ["C", "2i", 0.1512, 0.9358, 0.6356], ["C", "2i", 0.206, 0.954, 0.7503], ["C", "2i", 0.2079, 0.3107, 0.5171], ["C", "2i", 0.2205, 0.3339, 0.6302], ["C", "2i", 0.3406, 0.3846, 0.4255], ["C", "2i", 0.3686, 0.4313, 0.6495], ["C", "2i", 0.4917, 0.4876, 0.4426], ["O", "2i", 0.0168, 0.9786, 0.8359], ["O", "2i", 0.2128, 0.3582, 0.8655], ["O", "2i", 0.2266, 0.2886, 0.1712], ["O", "2i", 0.2618, 0.6236, 0.8174], ["O", "2i", 0.2697, 0.7616, 0.0092], ["O", "2i", 0.3104, 0.084, 0.9712], ["O", "2i", 0.3657, 0.5768, 0.1954], ["O", "2i", 0.4349, 0.9389, 0.7537], ["S", "2i", 0.3704, 0.4579, 0.7948]], "relaxed_in": "r²SCAN+rVV10", "starting_structure": "a measured one from the Crystallography Open Database"}, "ground_state": {"method": "r²SCAN+rVV10", "program": "dft", "energy_above_hull_meV_per_atom": 164, "magnetic_order": "antiferromagnetic"}, "notes_on_the_results": {"notes": ["In the calculated order, spins are opposed in all of the Cu2–Cu2 pairs at 3.00 Å and in all of the Cu1–Cu2 pairs at 3.32 Å. An element's sites are numbered as they come in the structure. The real crystal's pattern can be another.", "It isn't an altermagnet, since a translation takes one spin's atoms to the other's, which makes the two spins' bands the same at every k-point. None of the orders that were searched is one."]}}